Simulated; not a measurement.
{"formula": "La6GeAs3P2", "space_group": "C2/m", "property": "optical response and colour of a metal", "method": {"name": "r²SCAN+rVV10", "program": "dft", "known_error": "In our tests on 21 metals, its reflectance near 633 nm missed the measured one by 4 percentage points in the median, but by 19 to 28 in copper, TiN and AuAl₂, and in an earlier test by 38 in VN."}, "notes": ["The spectrum is that of independent particles, without local fields or spin–orbit coupling. The free electrons' damping isn't calculated, but taken as 0.1 eV. The transitions between bands are smeared by 0.1 eV, and their lifetimes, which would smooth peaks and dips, are left out.", "A reflectance is a flat surface's at normal incidence, and the colour is that of its mirror reflection in daylight. They and ε are means over polarisations. The film is free-standing and has that mean ε, and the sunlight is AM1.5G. The sphere is far smaller than the wavelength, and a value for a range is a mean over photon energy. The dip is the lowest clear local minimum from 390 to 750 nm, and its place is only rough.", "r²SCAN+rVV10 misplaces the f levels of La, so the transitions from or to them are unreliable.", "The lowest plasmon is taken as the first energy at which ε₁ rises through zero with an ε₂ under 2, or under 5 if that zero is sharp. The strongest peak of energy loss can lie far higher. Over 8 eV ε₁ often grazes zero, so the plasmon can be many eV wide, and another zero could have counted. Its energy hasn't been tested against measurement."], "structure": {"cell": {"a": 18.907, "b": 4.324, "c": 8.728, "beta": 103.1}, "sites": [["La", "4i", 0.1683, 0, 0.0891], ["La", "4i", 0.1687, 0, 0.5806], ["La", "4i", 0.4982, 0, 0.7442], ["Ge", "2a", 0, 0, 0], ["As", "2c", 0, 0, 0.5], ["As", "4i", 0.3335, 0, 0.1667], ["P", "4i", 0.3328, 0, 0.6646]], "relaxed_in": "r²SCAN+rVV10", "starting_structure": "a calculated one from the Alexandria database"}, "values": {"unscreened_plasma_energy_of_free_electrons_eV": 2.17, "least_unscreened_plasma_energy_over_polarisations_eV": 1.95, "polarisation_of_plasmon_and_onset": "in the direction in which the crystal conducts best", "lowest_plasmon_eV": 10.53, "interband_onset_eV": null, "reflectance_percent": {"450 nm": 28, "550 nm": 30, "633 nm": 31, "650 nm": 31}, "permittivity_at_633_nm": {"ε1": 5.6, "ε2": 7.7}, "dip_in_reflectance": {"wavelength_nm": 470, "reflectance_percent": 28}, "interband_ε2": {"0.5 eV": 20, "0.75 eV": 15, "1 eV": 9.7, "1.25 eV": 9.2, "1.5 eV": 8.8, "2 eV": 7.5, "3 eV": 7.3, "5 eV": 7.2}, "colour_CIELAB": {"L*": 62, "a*": 1, "b*": 3, "C*": 3}, "sunlight_absorbed_by_an_opaque_piece_percent": 65, "daylight_through_a_10_nm_film_percent": 50, "width_of_hyperbolic_range_eV": 0.0, "absorption_of_a_small_sphere_in_water_um2_per_um3": {"400 to 700 nm": 13, "700 to 1350 nm": 8.2}, "mean_interband_ε2_from_800_to_2500_nm": 12}, "ground_state": {"method": "r²SCAN+rVV10", "program": "dft", "energy_above_hull_meV_per_atom": 58, "magnetic_order": "none"}, "notes_on_the_results": {"notes": ["The free electrons' plasma energy is 2.17 eV (2.3 at 12° from a, 2.3 along b and 1.9 at 25° from c). The plasmon is given for light polarised in the direction in which the crystal conducts best. That polarisation's ε₁ first rises through zero at 0.60 eV, but with an ε₂ of 19 that is too damped to count as a plasmon. The lowest zero that is sharp, or has little loss, is the plasmon at 10.53 eV.", "Up to 8 eV, the mean ε₂ of the transitions between bands has a local peak of 10 at 4.4 eV. For light polarised in the direction in which the crystal conducts best, the ε₂ of the transitions between bands is already over 1 at 0.3 eV, the lowest energy that is looked at, so no onset is given. A clear window, in which it stays under 1 just above the plasmon, is looked for only where the plasmon lies under 5 eV.", "Between 0.5 and 5 eV, a small sphere of it in water absorbs with its most prominent peak at 2.40 eV, where its cross-section for each volume is 14 μm² per μm³ and ε is 4.9 + 6.9i for the polarisation that absorbs most. By 5 eV that cross-section has risen further, to 46. The sphere's plasmon needs ε₁ near −3.5 and a small ε₂.", "From 0.44 eV to 0.90 eV, ε₁ is negative for one polarisation and positive for another, and that is the widest of several such stretches. But to count as hyperbolic it has to be larger in size than ε₂ in both, and no such range is 0.05 eV wide. Within that stretch it comes nearest at 0.64 eV, where ε is −7.0 + 15i along b and 5.5 + 21i at 43° from a."]}, "run_times": {"this_property": ["r²SCAN+rVV10 single point with independent-particle optics (12 atoms, 200 k-points, 100-point k-mesh for the optics, 235 bands, k·p interpolation between the k-points): 95 s on 16 vCPUs (AMD EPYC)."]}}